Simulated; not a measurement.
{"formula": "Ag2GaSnS4", "space_group": "I-4", "property": "plasma frequency and Fermi velocity", "method": {"name": "r²SCAN", "program": "The DFT code and BoltzTraP2 26.3.1", "known_error": "In our tests on 28 metals, its plasma frequencies missed the measured ones by 13% in the median and were mostly too high, most of all in the magnets Fe and FeSn, at 1.7 and 2.6 times the measured."}, "notes": ["BoltzTraP2 interpolated the bands from 456 irreducible k-points. The sums over the Fermi surface are at 300 K, without spin–orbit coupling. The plasma frequency is Drude's, unscreened. All electrons are taken to have one mean free path λ, which isn't calculated. Correlations that make electrons heavier are left out.", "These are the figures of the magnetic order that is given, and can change much with that order."], "caution": "The crystal's structure or ground state is in some doubt; see the notes after the results.", "structure": {"cell": {"a": 5.821, "c": 11.315}, "sites": [["Ag", "2a", 0, 0, 0], ["Ag", "2c", 0, 0.5, 0.25], ["Ga", "2b", 0, 0, 0.5], ["Sn", "2d", 0, 0.5, 0.75], ["S", "8g", 0.2254, 0.234, 0.3854]], "relaxed_in": "r²SCAN", "starting_structure": "a calculated one from the Alexandria database"}, "values": {"plasma_frequency_eV": 0.95, "rms_fermi_velocity_1e5_m_per_s": 1.78, "resistivity_times_mean_free_path_1e-16_ohm_m2": 127, "lowest_plasma_frequency_eV": 0.89, "highest_plasma_frequency_eV": 0.97, "resistivity_times_mean_free_path_along_best_axis_1e-16_ohm_m2": 122, "resistivity_times_mean_free_path_along_worst_axis_1e-16_ohm_m2": 140, "spin_polarisation_of_current_percent": -55}, "ground_state": {"method": "r²SCAN", "program": "dft", "energy_above_hull_meV_per_atom": 95, "magnetic_order": "ferromagnetic", "kind_of_order_is_decided_in_this_method": false}, "notes_on_the_results": {"notes": ["The plasma frequency is 0.97 eV in the ab plane and 0.89 along c, with a root mean square of 0.95.", "The resistivity times λ is 122 × 10⁻¹⁶ Ω m² in the ab plane and 140 along c, with a harmonic mean of 127.", "The mean plasma frequency is 0.45 eV for the majority spin and 0.83 eV for the minority spin, which add in squares. In these sums the two spins have 0.20 and 0.06 states per eV and atom, with root-mean-square velocities of 0.97 and 3.24 × 10⁵ m/s. With one relaxation time, the current's spin polarisation is 55%, in favour of the minority spin.", "The remaining notes are on the crystal's structure and ground state.", "The magnetic order is undecided, since no order with opposed spins was tried. DFT often gives a metal weak moments that the real one lacks, so this one's may not be real."]}, "run_times": {"this_property": ["r²SCAN single point with band energies, 5 runs (8 atoms, 432 k-points, spin-polarised): from 23 s (bands at 67 k-points) to 52 s (bands at 320 k-points) on 16 vCPUs (AMD EPYC), summing to 3.2 min.", "BoltzTraP2, band interpolation and Boltzmann transport, 3 runs (8 atoms, 2 bands): from 3 s (456 irreducible k-points) to 4 s (150 irreducible k-points) on 4 vCPUs (AMD EPYC), summing to 11 s.", "Together these used 52 vCPU-minutes."]}}